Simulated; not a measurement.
{"title": "GeH₄(g) → GeH₃* + H*, at the two atoms of one dimer (bare Si and bare Si) on Ge(001)-2×1, with its top layer of Si", "sort": "dissociative adsorption", "process": "epitaxy on Ge from the vapour, or its doping, pretreatment or contamination", "equation": "GeH₄(g) → GeH₃* + H*", "surface": "Ge(001)-2×1, with its top layer of Si: rows of dimers, eight to a cell. It is clean. The site is the two atoms of one dimer (Si and Si), which are bare. In the equation, * marks a group on the surface.", "molecules": ["germane"], "series": [{"series": "dissociative adsorption, as the top layers change (reaction: GeH₄(g) → GeH₃* + H*; crystal: Ge; face: (001)-2×1; cover of the other sites: none; site: the two atoms of one dimer)", "what_changes": "the top layers", "here": "with its top layer of Si, at the two atoms of one dimer (bare Si and bare Si)"}, {"series": "dissociative adsorption, as the reaction changes (crystal: Ge; face: (001)-2×1; cover of the other sites: none; top layers: with its top layer of Si; at the two atoms of one dimer (bare Si and bare Si))", "what_changes": "the reaction", "here": "GeH₄(g) → GeH₃* + H*"}], "method": {"slab": "The slab has 7 atomic layers, and was built at the bulk's r²SCAN+rVV10 lattice constants. Its lowest two layers are held, as is the underside's ending of H. The top's reconstruction and cover were chosen, and weren't tested against others. For this record DFT relaxed all but the 64 held atoms of the slab's 144 (Ge₉₆Si₁₆H₃₂), in a periodic cell of 16.00 by 16.00 Å at 90° (2.56 nm²) that is 25 Å high.", "dft": "Plane-wave PAW DFT in our DFT code, with a cutoff of 510 eV (around which the plane waves fade out), the single k-point (0.25, 0.25), Gaussian smearing of 0.02 eV and a dipole correction. Each gas is one molecule in a box, at the same cutoff. Structures were converged on r²SCAN+rVV10's own forces, to 0.03 eV/Å unless a doubt says otherwise, by our optimiser, in which a learned potential only chooses the next point. Each energy is then a single point with a search for lower electronic states, magnetic ones included. The values in HSE06-D3(BJ), rev-vdW-DF2 and RPBE are such single points on r²SCAN+rVV10's structures, and not those methods' own minima or saddles. RPBE has no dispersion term, so can put a state that dispersion binds, as it does a large adsorbed molecule, far too high.", "search": "Paths were searched with the potential PET-MAD (PET-MAD-S 1.6, learned from r²SCAN without spin), with D3(BJ) added. From 2 choices of reacting atoms it relaxed 196 poses with the bonds half made, tried to climb from 10 of them to saddles, and drove the bonds from 20 other starts, and found 15 paths, repeats included. Some of those tries were on this slab with its other bare atoms of group IV capped by H, since the potential can let them catch the fragments. A saddle from there was only a first guess on the bare slab. One of the lowest paths was then tried in DFT. Each saddle has a negative curvature in DFT, and was followed down on both sides. A lower path, or another reaction altogether, may exist. Any barrier between the gas and the path's start wasn't searched for in DFT.", "zero_point_terms": "They are harmonic, from the vibrations of 11 atoms at and around the reacting bonds, with all the others held. Each is for r²SCAN+rVV10's own states, and needn't suit a method whose value is between others.", "warnings": "The optimiser's points go through the program's interface for dynamics, which can warn of a trajectory's energy whenever the search jumps to an unrelated structure. A real change of electronic state at a given structure shows against its single point, and is then listed as a doubt."}, "known_errors": ["This sort of step missed our check against measurements. Against 3 measured activation energies of hydrides' and HCl's sticking on Si(001) and Ge(001), with zero-point terms added and the lowest of our mechanisms for each, r²SCAN+rVV10 was off by 0.33 eV on average (98% of their mean size), and too low in each. On the same structures the error was 0.26 eV (77%) in HSE06-D3(BJ), 0.21 eV (62%) in rev-vdW-DF2, 0.19 eV (57%) in RPBE. An apparent activation energy of sticking is only a rough measure of the saddle's energy from the gas.", "In 94 random steps of this kind, a second search with two to four times the tries found a path more than 0.1 eV lower, or one with no barrier, in 6, where barriers averaged 1.0 eV. Six slower ones hadn't ended, and neither search can find a mechanism that wasn't among its routes.", "On our structures, mostly of non-metals, VASP's single points repeated 133 of r²SCAN+rVV10's barriers to 0.008 eV on average (1% of their mean size), and 159 reaction energies to 0.012 eV (1%). A finer k-mesh moved such values by under 0.01 eV on average (under 1%), and by 0.17 eV at most.", "Energies are electronic ones, extrapolated to no smearing, with no zero-point, thermal or entropy terms and no spin–orbit coupling. They hold for this slab and coverage, and the slab's size wasn't varied for this case."], "reacting_bonds": {"site_and_mechanism": "GeH₃ goes to a surface Si atom and H to the other", "bonds_to_form": ["Ge145–Si11", "H146–Si12"], "bonds_to_break": ["Ge145–H146"]}, "outcome": "One saddle was found on the path.", "values": [{"quantity": "barrier", "definition": "The energy of the saddle less that of the adsorbed complex. The path itself starts 0.04 eV above the latter, and no barrier between those two was calculated.", "eV": {"r²SCAN+rVV10": 0.31, "HSE06-D3(BJ)": 0.34, "rev-vdW-DF2": 0.34, "RPBE": 0.2}, "agreement": "The slab's 3 methods with dispersion span 0.03 eV, or 10% of r²SCAN+rVV10's value.", "zero_point_term_to_add_eV": {"r²SCAN+rVV10": -0.03}}, {"quantity": "saddle's energy from the gas", "definition": "The energy of the saddle less that of the reactants apart. It's negative where the saddle lies below the gas's level.", "eV": {"r²SCAN+rVV10": -0.15, "HSE06-D3(BJ)": -0.21, "rev-vdW-DF2": -0.04, "RPBE": 0.3}, "agreement": "The slab's 3 methods with dispersion agree on the sign, and span 0.17 eV, or 113% of r²SCAN+rVV10's value. RPBE, without dispersion, has the opposite sign to r²SCAN+rVV10.", "zero_point_term_to_add_eV": {"r²SCAN+rVV10": 0.0}}, {"quantity": "reverse barrier", "definition": "The energy of the saddle less that of the path's end.", "eV": {"r²SCAN+rVV10": 2.27, "HSE06-D3(BJ)": 2.24, "rev-vdW-DF2": 2.06, "RPBE": 2.06}, "agreement": "The slab's 3 methods with dispersion span 0.21 eV, or 9% of r²SCAN+rVV10's value.", "zero_point_term_to_add_eV": {"r²SCAN+rVV10": -0.06}}, {"quantity": "largest rise", "definition": "Each method's own largest rise from one state to a later one, between the reactants and the products, among the states that it calculated. In r²SCAN+rVV10 it's from the adsorbed complex to the saddle.", "eV": {"r²SCAN+rVV10": 0.31, "HSE06-D3(BJ)": 0.34, "rev-vdW-DF2": 0.34, "RPBE": 0.3}, "agreement": "The slab's 3 methods with dispersion span 0.03 eV, or 10% of r²SCAN+rVV10's value.", "zero_point_term_to_add_eV": {"r²SCAN+rVV10": -0.03}}, {"quantity": "adsorption energy", "definition": "The energy of the adsorbed complex less that of the reactants apart. It's negative where the gas binds, before it reacts. Only places near the reacting sites were searched.", "eV": {"r²SCAN+rVV10": -0.46, "HSE06-D3(BJ)": -0.56, "rev-vdW-DF2": -0.38, "RPBE": 0.11}, "agreement": "The slab's 3 methods with dispersion agree on the sign, and span 0.18 eV, or 39% of r²SCAN+rVV10's value. RPBE, without dispersion, has the opposite sign to r²SCAN+rVV10.", "zero_point_term_to_add_eV": {"r²SCAN+rVV10": 0.02}}, {"quantity": "reaction energy", "definition": "The energy of the path's end less that of the reactants apart. It's negative where the step releases energy. The product is the minimum in which this path ends, and may not be the lowest.", "eV": {"r²SCAN+rVV10": -2.42, "HSE06-D3(BJ)": -2.45, "rev-vdW-DF2": -2.1, "RPBE": -1.76}, "agreement": "The slab's 3 methods with dispersion agree on the sign, and span 0.35 eV, or 14% of r²SCAN+rVV10's value. RPBE, without dispersion, has the same sign as r²SCAN+rVV10.", "zero_point_term_to_add_eV": {"r²SCAN+rVV10": 0.06}}], "rate_constants": {"about": "log₁₀ of rates in s⁻¹ over one saddle at one site, by harmonic transition-state theory. Each takes its method's energies, and r²SCAN+rVV10's quantum vibrations of the atoms that the zero-point terms cover, with those under 50 cm⁻¹ raised to that. The spread is that of the methods with dispersion. It isn't the whole error, since tunnelling, other paths, anharmonic motion and the other atoms' entropy are left out. None is given where a barrier is too low for the theory, or from a molecule that the method binds by under 3kT. They haven't been checked against measurements, and aren't rates of growth or etching.", "tables": [{"of": "From the gas over the saddle. It's for a free site and an ideal gas at 1 Torr, and holds while adsorbed molecules mostly desorb again. None is given where they would mostly fill the site.", "rates": [{"celsius": 300, "log10_per_second": {"r²SCAN+rVV10": 3.6, "HSE06-D3(BJ)": 4.2, "rev-vdW-DF2": 2.6, "RPBE": -0.4}, "spread_in_decades": 1.6}, {"celsius": 400, "log10_per_second": {"r²SCAN+rVV10": 3.5, "HSE06-D3(BJ)": 4.0, "rev-vdW-DF2": 2.6, "RPBE": 0.1}, "spread_in_decades": 1.4}, {"celsius": 500, "log10_per_second": {"r²SCAN+rVV10": 3.5, "HSE06-D3(BJ)": 3.8, "rev-vdW-DF2": 2.7, "RPBE": 0.5}, "spread_in_decades": 1.1}]}, {"of": "From the adsorbed complex over the saddle. The molecule can desorb instead, so this doesn't rank gases by how readily they react.", "rates": [{"celsius": 300, "log10_per_second": {"r²SCAN+rVV10": 9.6, "HSE06-D3(BJ)": 9.2, "rev-vdW-DF2": 9.2, "RPBE": null}, "spread_in_decades": 0.4}, {"celsius": 400, "log10_per_second": {"r²SCAN+rVV10": 9.9, "HSE06-D3(BJ)": 9.6, "rev-vdW-DF2": 9.7, "RPBE": null}, "spread_in_decades": 0.3}, {"celsius": 500, "log10_per_second": {"r²SCAN+rVV10": 10.2, "HSE06-D3(BJ)": 10.0, "rev-vdW-DF2": 10.0, "RPBE": null}, "spread_in_decades": 0.2}]}, {"of": "Backwards from the path's end over the saddle.", "rates": [{"celsius": 300, "log10_per_second": {"r²SCAN+rVV10": -6.7, "HSE06-D3(BJ)": -6.4, "rev-vdW-DF2": -4.9, "RPBE": -4.9}, "spread_in_decades": 1.8}, {"celsius": 400, "log10_per_second": {"r²SCAN+rVV10": -3.8, "HSE06-D3(BJ)": -3.6, "rev-vdW-DF2": -2.3, "RPBE": -2.3}, "spread_in_decades": 1.5}, {"celsius": 500, "log10_per_second": {"r²SCAN+rVV10": -1.6, "HSE06-D3(BJ)": -1.4, "rev-vdW-DF2": -0.3, "RPBE": -0.3}, "spread_in_decades": 1.3}]}]}, "states": {"about": "All of these are r²SCAN+rVV10's, unless a key names another method. An atom's number is its place in the cell, and a bonded neighbour is any atom within about 1.3 times the sum of the covalent radii, which at a saddle can be a mere contact. Energies count from the surface before the step, with any arriving gas far away. An imaginary wavenumber is from DFT's curvature along a direction that the optimiser's model gave, so its size is a lower limit. Stiff vibrations are the harmonic ones above 1300 cm⁻¹, of the atoms around the reacting bonds alone. Bader's charges are left out where their basins were doubtful, and on a slab with covalent bonds between like atoms, where their signs can mislead. Löwdin's are on another scale, and are too positive by the electrons that their orbitals miss, as their mean shows. A slab's gap and edges are those of the whole thin slab at its k-points, surface states and underside included, so they aren't the material's own. Those points omit Γ, so they can overstate even the slab's gap, and serve only to compare states. Where a molecule has no bound empty level, its LUMO is a state of its box. The dipole is the whole cell's, and is positive where its positive end is on top.", "in_order": [{"state": "the surface before the step", "is": "a minimum", "bonded_neighbours_Å": {"Si11": "Si12 2.34, Ge27 2.45, Ge23 2.45", "Si12": "Si11 2.34, Ge24 2.40, Ge28 2.40"}, "loewdin_charges_e": {"Si11": -0.07, "Si12": 0.25, "mean of all atoms": 0.03}, "gap_eV": {"r²SCAN+rVV10": 0.48, "HSE06-D3(BJ)": 0.82}, "band_edges_from_the_vacuum_eV": {"r²SCAN+rVV10": {"highest_filled": -5.23, "lowest_empty": -4.75}, "HSE06-D3(BJ)": {"highest_filled": -5.36, "lowest_empty": -4.54}}, "dipole_e_Å": -0.45}, {"state": "the arriving gas", "is": "a molecule of GeH₄", "lengths_Å": {"Ge145–H146": 1.52}, "stiff_vibrations_per_cm": [2165, 2175, 2176, 2176], "bonded_neighbours_Å": {"Ge145": "H146 1.52, H149 1.52, H148 1.52, H147 1.52", "H146": "Ge145 1.52"}, "loewdin_charges_e": {"Ge145": 0.39, "H146": -0.04, "mean of all atoms": 0.04}, "homo_lumo_gap_eV": {"r²SCAN+rVV10": 8.5, "HSE06-D3(BJ)": 8.66}}, {"state": "the adsorbed complex", "is": "a minimum off the path, the lowest that was found with the gas whole, which may lie at another site", "energy_eV": -0.46, "lengths_Å": {"Ge145–H146": 1.62, "H146–Si7": 1.79, "Ge145–Si7": 3.11}, "stiff_vibrations_per_cm": [1675, 2160, 2198, 2211], "bonded_neighbours_Å": {"Si7": "H146 1.79, Si8 2.42, Ge19 2.42, Ge23 2.42", "Ge145": "H149 1.51, H148 1.51, H147 1.52, H146 1.62", "H146": "Ge145 1.62, Si7 1.79"}, "loewdin_charges_e": {"Si7": 0.26, "Ge145": 0.52, "H146": -0.06, "mean of all atoms": 0.03}, "gap_eV": {"r²SCAN+rVV10": 0.49, "HSE06-D3(BJ)": 0.84}, "dipole_e_Å": -0.11, "other_bonds_since_the_reactants": "Si7–H146 formed"}, {"state": "the path's start", "is": "a minimum", "energy_eV": -0.42, "lengths_Å": {"Ge145–Si11": 3.76, "H146–Si12": 1.77, "Ge145–H146": 1.61}}, {"state": "the saddle", "is": "a saddle", "energy_eV": -0.15, "lengths_Å": {"Ge145–Si11": 2.99, "H146–Si12": 1.6, "Ge145–H146": 1.8}, "angles_deg": {"H146–Ge145–Si11": 73, "Ge145–H146–Si12": 124}, "imaginary_wavenumber_per_cm": 215, "stiff_vibrations_per_cm": [1658, 2079, 2151, 2192], "bonded_neighbours_Å": {"Si11": "Si12 2.41, Ge23 2.45, Ge27 2.45, Ge145 2.99", "Si12": "H146 1.60, Si11 2.41, Ge28 2.43, Ge24 2.43", "Ge145": "H149 1.52, H148 1.52, H147 1.54, H146 1.80, Si11 2.99", "H146": "Si12 1.60, Ge145 1.80"}, "loewdin_charges_e": {"Si11": -0.12, "Si12": 0.24, "Ge145": 0.49, "H146": -0.05, "mean of all atoms": 0.03}, "gap_eV": {"r²SCAN+rVV10": 0.51, "HSE06-D3(BJ)": 0.85}, "dipole_e_Å": -0.08}, {"state": "the path's end", "is": "a minimum", "energy_eV": -2.42, "lengths_Å": {"Ge145–Si11": 2.37, "H146–Si12": 1.49, "Ge145–H146": 3.91}, "stiff_vibrations_per_cm": [2113, 2131, 2140, 2158], "bonded_neighbours_Å": {"Si11": "Ge145 2.37, Ge23 2.42, Ge27 2.42, Si12 2.41", "Si12": "H146 1.49, Si11 2.41, Ge28 2.43, Ge24 2.43", "Ge145": "H149 1.53, H147 1.53, H148 1.53, Si11 2.37", "H146": "Si12 1.49"}, "loewdin_charges_e": {"Si11": 0.11, "Si12": 0.19, "Ge145": 0.27, "H146": -0.04, "mean of all atoms": 0.03}, "gap_eV": {"r²SCAN+rVV10": 0.51, "HSE06-D3(BJ)": 0.85}, "dipole_e_Å": -0.34}]}, "structures": {"about": "Positions in Å of the reacting groups and the atoms that hold them, with the vacuum along +z. The slab is periodic in its plane, so two bonded atoms may be printed a cell apart. The minima and saddles are r²SCAN+rVV10's.", "the path's start": "Si11 8.71 8.00 15.66; Si12 11.03 8.00 14.98; Ge23 8.14 6.13 14.15; Ge24 11.86 5.91 14.09; Ge27 8.14 9.87 14.15; Ge28 11.86 10.10 14.09; Ge145 11.60 7.97 18.05; H146 11.97 8.01 16.48; H147 12.99 7.97 18.67; H148 10.81 9.24 18.31; H149 10.83 6.69 18.26", "the saddle": "Si11 8.75 8.00 15.54; Si12 11.11 8.00 15.06; Ge23 8.13 6.09 14.13; Ge24 11.87 5.91 14.10; Ge27 8.13 9.91 14.13; Ge28 11.87 10.09 14.10; Ge145 10.44 7.97 18.00; H146 11.57 8.02 16.60; H147 11.78 8.00 18.75; H148 9.67 9.23 18.35; H149 9.78 6.63 18.24", "the path's end": "Si11 8.84 8.00 15.31; Si12 11.25 8.00 15.29; Ge23 8.13 6.04 14.08; Ge24 11.85 5.96 14.13; Ge27 8.13 9.96 14.07; Ge28 11.85 10.04 14.12; Ge145 7.89 8.01 17.48; H146 11.72 8.00 16.70; H147 8.32 9.26 18.25; H148 6.36 8.02 17.34; H149 8.30 6.77 18.26"}, "run_times": ["relaxations with the learned potential PET-MAD and D3(BJ) (144 atoms): 96 s on 8 vCPUs (AMD EPYC).", "r²SCAN+rVV10 relaxation in our DFT code, with the learned potential PET-MAD choosing the steps, 4 runs (144 to 149 atoms): 151 to 338 s each on 16 vCPUs (AMD EPYC).", "r²SCAN+rVV10 single point in our DFT code, with a search for lower electronic states, 7 runs (144 to 149 atoms): 373 to 623 s each on 16 vCPUs (AMD EPYC, Intel Xeon).", "search for the step's paths with the learned potential PET-MAD and D3(BJ), 2 runs (149 to 163 atoms): 2,049 to 6,634 s each on 16 vCPUs (AMD EPYC).", "r²SCAN+rVV10 relaxation of a molecule in our DFT code, with the learned potential PET-MAD choosing the steps (5 atoms): 18 s on 8 vCPUs (AMD EPYC).", "r²SCAN+rVV10 single point of a molecule in our DFT code, with a search for lower electronic states (5 atoms): 19 s on 8 vCPUs (AMD EPYC).", "r²SCAN+rVV10 search for saddles and their ends in our DFT code, with the learned potential PET-MAD choosing the steps (149 atoms): 1,239 s on 16 vCPUs (AMD EPYC).", "rev-vdW-DF2 single point of a molecule in our DFT code, with a search for lower electronic states (5 atoms): 11 s on 8 vCPUs (AMD EPYC).", "RPBE single point of a molecule in our DFT code, with a search for lower electronic states (5 atoms): 6 s on 8 vCPUs (AMD EPYC).", "HSE06-D3(BJ) single point of a molecule in our DFT code, with a search for lower electronic states (5 atoms): 16 s on 8 vCPUs (AMD EPYC).", "rev-vdW-DF2 single point in our DFT code, with a search for lower electronic states (144 atoms): 241 s on 16 vCPUs (AMD EPYC).", "RPBE single point in our DFT code, with a search for lower electronic states (144 atoms): 231 s on 16 vCPUs (AMD EPYC).", "HSE06-D3(BJ) single point in our DFT code, with a search for lower electronic states (144 atoms): 31 s on one H200.", "rev-vdW-DF2 single points on 3 structures in our DFT code, with a search for lower electronic states (149 atoms): 541 s on 16 vCPUs (AMD EPYC).", "RPBE single points on 3 structures in our DFT code, with a search for lower electronic states (149 atoms): 489 s on 16 vCPUs (AMD EPYC).", "HSE06-D3(BJ) single points on 3 structures in our DFT code, with a search for lower electronic states (149 atoms): 98 s on one H200.", "r²SCAN+rVV10 force constants by finite differences in our DFT code, 4 runs (144 to 149 atoms): 947 to 1,954 s each on 16 vCPUs (AMD EPYC).", "r²SCAN+rVV10 force constants by finite differences in our DFT code (5 atoms): 53 s on 8 vCPUs (AMD EPYC)."]}